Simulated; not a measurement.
{"formula": "W4Cr", "space_group": "I4/m", "property": "plasma frequency and Fermi velocity", "method": {"name": "r²SCAN", "program": "The DFT code and BoltzTraP2 26.3.1", "known_error": "In our tests on 28 metals, its plasma frequencies missed the measured ones by 13% in the median and were mostly too high, most of all in the magnets Fe and FeSn, at 1.7 and 2.6 times the measured."}, "notes": ["BoltzTraP2 interpolated the bands from 2639 irreducible k-points. The sums over the Fermi surface are at 300 K, without spin–orbit coupling. The plasma frequency is Drude's, unscreened. All electrons are taken to have one mean free path λ, which isn't calculated. Correlations that make electrons heavier are left out.", "The remaining notes are on the crystal's structure and ground state.", "r²SCAN puts the magnetic metals Cr, Fe and Co too low in energy beside many of their compounds, so one that has been made can seem unstable, most of all where that element is among its competing phases."], "structure": {"cell": {"a": 6.957, "c": 3.118}, "sites": [["W", "8h", 0.2045, 0.4013, 0], ["Cr", "2a", 0, 0, 0]], "relaxed_in": "r²SCAN", "starting_structure": "a calculated one from the Alexandria database"}, "values": {"plasma_frequency_eV": 6.31, "rms_fermi_velocity_1e5_m_per_s": 7.12, "resistivity_times_mean_free_path_1e-16_ohm_m2": 9.34, "lowest_plasma_frequency_eV": 6.25, "highest_plasma_frequency_eV": 6.43, "resistivity_times_mean_free_path_along_best_axis_1e-16_ohm_m2": 9.04, "resistivity_times_mean_free_path_along_worst_axis_1e-16_ohm_m2": 9.49}, "ground_state": {"method": "r²SCAN", "program": "dft", "energy_above_hull_meV_per_atom": 104, "magnetic_order": "none"}, "notes_on_the_results": {"notes": ["The plasma frequency is 6.25 eV in the ab plane and 6.43 along c, with a root mean square of 6.31. On their own k-mesh, these sums have 0.45 states per eV and atom at the Fermi level.", "The resistivity times λ is 9.49 × 10⁻¹⁶ Ω m² in the ab plane and 9.04 along c, with a harmonic mean of 9.34."]}, "run_times": {"this_property": ["r²SCAN single point with band energies, 5 runs (5 atoms, 648 k-points): from 9 s (bands at 143 k-points) to 37 s (bands at 320 k-points) on 4 vCPUs, summing to 82 s.", "r²SCAN single point with band energies, 3 runs (5 atoms, 648 k-points): from 14 s (bands at 1,076 k-points) to 19 s (bands at 1,320 k-points) on 16 vCPUs (Intel Xeon), summing to 47 s.", "BoltzTraP2, band interpolation and Boltzmann transport, 4 runs (5 atoms): from 11 s (6 bands, 143 irreducible k-points) to 46 s (7 bands, 2,639 irreducible k-points) on 4 vCPUs (AMD EPYC), summing to 84 s.", "Together these used 24 vCPU-minutes."]}}